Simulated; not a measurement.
{"formula": "Na2Al2SeS3", "space_group": "C2", "property": "refractive index and optical absorption", "method": {"name": "r²SCAN by independent particles, moved to HSE06's gap, without excitons, local fields, phonons or spin–orbit coupling", "program": "dft", "known_error": "In our tests on 54 crystals with direct gaps over 1.2 eV, it missed the refractive index measured below the gap by 3% on average, while Abbe numbers were about a quarter too high, and absorption near the edge was often only half the measured."}, "notes": ["The remaining notes are on the crystal's structure and ground state.", "The gap in r²SCAN is typically 20 to 30% too narrow, by our tests."], "structure": {"cell": {"a": 11.115, "b": 6.315, "c": 6.401, "beta": 123.63}, "sites": [["Na", "4c", 0.1364, 0, 0.8782], ["Al", "4c", 0.1281, 0.4823, 0.3838], ["Se", "2a", 0, 0.6776, 0], ["S", "2b", 0, 0.3, 0.5], ["S", "4c", 0.2498, 0.7333, 0.6801]], "relaxed_in": "r²SCAN", "starting_structure": "a calculated one from the Open Quantum Materials Database"}, "values": {"refractive_index_at_long_wavelengths": 2.02, "electronic_permittivity": 4.08, "refractive_index_at_589_nm": 2.09, "refractive_index_at_589_nm_by_polarisation": {"at 9° from a": 2.06, "along b": 2.09, "nearly perpendicular to the ab plane": 2.11}, "birefringence_at_long_wavelengths": 0.045, "birefringence_at_589_nm": 0.049, "abbe_number": 22, "onset_of_direct_absorption_at_1_per_μm_eV": 4.56, "onset_above_band_gap_eV": 0.15, "onset_of_direct_absorption_at_10_per_μm_eV": 5.29, "direct_absorption_at_589_nm_per_μm": 0, "efficiency_of_an_ideal_solar_cell_0.5_μm_thick_by_direct_absorption_percent": 0.0}, "ground_state": {"method": "r²SCAN", "program": "dft", "energy_above_hull_meV_per_atom": 3, "magnetic_order": "none"}, "notes_on_the_results": {"notes": ["Every transition is moved up by 0.38 eV, which makes the least direct gap 4.44 eV, as in HSE06. The band gap in HSE06 is 4.41 eV, and without phonons nothing is absorbed between the two.", "The transition across r²SCAN's least direct gap, at Γ, is allowed: its Kane energy 2|p|²/m is 3.58 eV, as a mean over polarisations.", "Some polarisation reaches 1 per μm at 4.46 eV, and at 4.84 eV all of them do, a spread of 0.39 eV. The first polarisation lies nearly perpendicular to the bc plane and the last at 7° from c, 88° apart.", "Up to 11 eV, the mean ε₂, smoothed by 0.1 eV, has peaks of 8.0 at 6.1 eV, 8.3 at 6.7 eV and 6.8 at 8.1 eV.", "The onsets share the error of HSE06's gap. In our tests on crystals other than halides to which it gave 4 to 6 eV, HSE06 missed 14 measured band gaps by 0.4 eV on average, nearly always too narrow, and 28 edges of absorption by as much, either way."]}, "run_times": {"this_property": ["HSE06 single point with band energies (8 atoms, 3×3×3 k-mesh, bands at 6 k-points): 11 s on 16 vCPUs (AMD EPYC).", "r²SCAN single point with independent-particle optics (8 atoms, 120 k-points, 60-point k-mesh for the optics, 65 bands, k·p interpolation between the k-points): 43 s on 4 vCPUs (Intel Xeon).", "r²SCAN single point with independent-particle optics (8 atoms, 120 k-points, 1 k-point for the optics, 19 empty bands): 21 s on 4 vCPUs (Intel Xeon).", "Together these used 7.2 vCPU-minutes."]}}